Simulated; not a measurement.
{"formula": "ZrIrAl5", "space_group": "P4/mmm", "property": "electric field gradients and quadrupole couplings", "method": {"name": "r²SCAN", "program": "dft", "known_error": "These runs use's own PAW data, which differ from the ground state's."}, "notes": ["The gradients are for atoms at rest. Vzz is the tensor's principal value of largest size. A coupling is the size of eQVzz/h, for the isotope's tabulated quadrupole moment Q (Stone, IAEA, INDC(NDS)-0833, 2021). A site's number counts its element's sites in the structure's order.", "Spin–orbit coupling is left out, which can move the gradients at and beside Ir. In our tests it moved some heavy elements' by next to nothing, and Bi's in Bi₂Se₃ by over half."], "caution": "Some of these results are doubtful; see the notes after them.", "structure": {"cell": {"a": 4.194, "c": 6.761}, "sites": [["Zr", "1a", 0, 0, 0], ["Ir", "1b", 0, 0, 0.5], ["Al", "1c", 0.5, 0.5, 0], ["Al", "4i", 0, 0.5, 0.2986]], "relaxed_in": "r²SCAN", "starting_structure": "a calculated one from the Alexandria database"}, "values": {"sites": {"Zr": {"Vzz_1e21_V_per_m2": -2.74, "asymmetry": 0.0, "isotope": "91Zr", "quadrupole_coupling_size_MHz": 11.7, "highest_NQR_line_MHz": 3.5}, "Ir": {"Vzz_1e21_V_per_m2": 7.73, "asymmetry": 0.0, "Vzz_axis": "along c", "isotope": "191Ir", "quadrupole_coupling_size_MHz": 153, "highest_NQR_line_MHz": 76.3}, "Al1": {"Vzz_1e21_V_per_m2": 1.13, "asymmetry": 0.0, "isotope": "27Al", "quadrupole_coupling_size_MHz": 4.01, "highest_NQR_line_MHz": 1.2}, "Al2": {"Vzz_1e21_V_per_m2": 4.61, "asymmetry": 0.52, "isotope": "27Al", "quadrupole_coupling_size_MHz": 16.3, "highest_NQR_line_MHz": 4.68}}}, "ground_state": {"method": "r²SCAN", "program": "dft", "energy_above_hull_meV_per_atom": 20, "magnetic_order": "none"}, "notes_on_the_results": {"notes": ["By Löwdin's projections in the DFT code, Ir's d orbitals hold 8.27 electrons, and dxy + dx²−y² − (dxz + dyz)/2 − dz² is +0.01, with z along the axis of Vzz. These counts move charge from anions to cations, so they compare only between sites with like neighbours, and to about 0.03 electron. A positive imbalance makes Vzz more positive, but uneven p orbitals, which aren't counted, often outweigh it.", "The gradient at Ir is less sure than the known error says.", "At Zr, Al1 and Al2, a coarser mesh of k-points may change the gradient by up to a quarter, or by 0.04 × 10²¹ V/m² where it is small."]}, "run_times": {"this_property": ["r²SCAN single point with electric field gradients (7 atoms, 3,200 k-points): 28 s on 4 vCPUs (Intel Xeon).", "r²SCAN single point with electric field gradients on a coarser k-mesh as a check (7 atoms, 1,536 k-points): 19 s on 4 vCPUs (Intel Xeon).", "r²SCAN single point (7 atoms, 720 k-points): 10 s on 4 vCPUs (AMD EPYC).", "Together these used 3.8 vCPU-minutes."]}}